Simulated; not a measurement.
{"formula": "In(SeO3)F", "space_group": "P2_1/m", "property": "phonon spectrum", "method": {"name": "harmonic phonons by finite displacements in r²SCAN", "program": "Our DFT code for the forces and phonopy 4.13 for the dynamical matrices, with our own scripts for the force constants, their interpolation and the sums", "known_error": "In our tests of r²SCAN, 11 of 136 crystals with a measured structure had an imaginary mode, and in 7 crystals whose lowest mode was at 20i to 73i cm⁻¹, VASP's lay within 9 cm⁻¹ of it. Those tests had phonopy's usual interpolation, and not this one, which hasn't been tested against measurement. It's least sure for the softest sound waves, which it can make too stiff or too soft, above all in layers, chains or molecules."}, "notes": ["The force constants are from frozen waves at 10 distinct wavevectors, on a superlattice that is at least 14 Å across.", "The LO–TO splitting is from Born charges and ε∞ found by perturbation theory in our DFT code with r²SCAN.", "The optical frequencies at Γ are without the shift of the longitudinal modes.", "The zone's boundary is listed only where a wave doubles the cell.", "A negative frequency is an imaginary one.", "Wavevectors q are in the reciprocal axes of the conventional cell.", "The remaining notes are on the crystal's structure and ground state.", "The gap in r²SCAN is typically 20 to 30% too narrow, by our tests."], "caution": "Some of these results are doubtful; see the notes after them.", "values": {"has_imaginary_modes": true, "most_imaginary_frequency_cm-1": -47, "most_imaginary_at": "q = (1/2, 0, 0)", "highest_frequency_cm-1": 879, "optical_frequencies_at_gamma_cm-1": [38, 55, 78, 98, 111, 111, 124, 137, 143, 143, 155, 176, 185, 186, 193, 252, 255, 280, 290, 328, 389, 438, 445, 470, 477, 511, 551, 636, 755, 765, 791, 836, 866], "highest_longitudinal_frequency_at_gamma_cm-1": 879, "frequencies_at_zone_boundary_cm-1": {"q = (1/2, 0, 0)": [-47, 38, 39, 56, 86, 113, 118, 121, 128, 131, 143, 169, 180, 188, 193, 206, 227, 242, 252, 269, 289, 292, 326, 390, 428, 442, 477, 493, 513, 554, 635, 750, 765, 778, 849, 868], "q = (1/2, 0, 1/2)": [-33, 53, 67, 68, 88, 92, 93, 117, 146, 150, 155, 156, 186, 194, 195, 201, 231, 239, 247, 280, 285, 285, 348, 362, 438, 439, 454, 474, 547, 553, 640, 729, 747, 838, 852, 859], "q = (0, 1/2, 0)": [-20, -20, 44, 44, 89, 89, 123, 123, 134, 134, 137, 137, 149, 149, 174, 174, 205, 205, 256, 256, 269, 269, 358, 358, 443, 443, 473, 473, 535, 535, 751, 751, 781, 781, 854, 854], "q = (0, 1/2, 1/2)": [29, 29, 83, 83, 89, 89, 99, 99, 132, 132, 136, 136, 153, 153, 169, 169, 236, 236, 251, 251, 265, 265, 365, 365, 455, 455, 470, 470, 532, 532, 681, 681, 829, 829, 853, 853], "q = (0, 0, 1/2)": [33, 34, 45, 60, 78, 83, 92, 99, 123, 124, 129, 147, 152, 155, 155, 193, 208, 234, 257, 260, 279, 283, 350, 359, 447, 457, 470, 472, 552, 564, 643, 747, 751, 850, 852, 875], "q = (1/2, 1/2, 0)": [52, 52, 80, 80, 100, 100, 125, 125, 139, 139, 157, 157, 165, 165, 209, 209, 229, 229, 257, 257, 280, 280, 353, 353, 437, 437, 470, 470, 532, 532, 717, 717, 773, 773, 860, 860], "q = (1/2, 1/2, 1/2)": [61, 61, 73, 73, 99, 99, 139, 139, 143, 143, 154, 154, 168, 168, 204, 204, 243, 243, 252, 252, 276, 276, 358, 358, 438, 438, 466, 466, 530, 530, 678, 678, 809, 809, 856, 856]}, "dispersion_cm-1": {"(ζ, 0, 0)": {"ζ = 0": [0, 0, 0, 38, 55, 78, 98, 111, 111, 129, 139, 143, 143, 155, 176, 185, 186, 201, 252, 258, 280, 290, 328, 389, 438, 464, 470, 508, 540, 551, 636, 755, 765, 793, 849, 866], "ζ = 1/4*": [-20, 23, 33, 57, 79, 97, 112, 120, 122, 130, 142, 165, 168, 173, 175, 189, 202, 217, 252, 262, 285, 291, 327, 390, 440, 447, 473, 506, 523, 554, 636, 753, 764, 786, 850, 867], "ζ = 1/2": [-47, 38, 39, 56, 86, 113, 118, 121, 128, 131, 143, 169, 180, 188, 193, 206, 227, 242, 252, 269, 289, 292, 326, 390, 428, 442, 477, 493, 513, 554, 635, 750, 765, 778, 849, 868]}, "(0, ζ, 0)": {"ζ = 0": [0, 0, 0, 38, 55, 79, 98, 111, 111, 124, 137, 143, 149, 155, 185, 186, 193, 229, 252, 255, 281, 290, 331, 389, 438, 445, 470, 477, 511, 551, 755, 758, 765, 791, 836, 866], "ζ = 1/4*": [-27, 27, 48, 53, 61, 74, 106, 117, 122, 125, 136, 140, 149, 160, 182, 182, 196, 220, 247, 259, 275, 283, 338, 379, 440, 445, 471, 476, 519, 547, 752, 754, 773, 788, 842, 863], "ζ = 1/3*": [-29, 34, 35, 51, 71, 95, 102, 122, 126, 129, 136, 139, 149, 162, 176, 180, 198, 215, 247, 262, 270, 278, 344, 372, 441, 444, 472, 475, 525, 544, 751, 753, 776, 785, 846, 860], "ζ = 1/2": [-20, -20, 44, 44, 89, 89, 123, 123, 134, 134, 137, 137, 149, 149, 174, 174, 205, 205, 256, 256, 269, 269, 358, 358, 443, 443, 473, 473, 535, 535, 751, 751, 781, 781, 854, 854]}, "(0, 0, ζ)": {"ζ = 0": [0, 0, 0, 38, 55, 78, 98, 111, 111, 124, 143, 143, 154, 155, 176, 185, 186, 199, 252, 280, 290, 312, 328, 389, 438, 445, 470, 477, 551, 564, 636, 755, 765, 831, 866, 867], "ζ = 1/4*": [-24, 18, 46, 63, 71, 85, 94, 111, 120, 121, 123, 146, 147, 155, 162, 188, 206, 210, 262, 273, 285, 294, 333, 379, 442, 452, 470, 475, 551, 564, 639, 753, 755, 840, 860, 872], "ζ = 1/2": [33, 34, 45, 60, 78, 83, 92, 99, 123, 124, 129, 147, 152, 155, 155, 193, 208, 234, 257, 260, 279, 283, 350, 359, 447, 457, 470, 472, 552, 564, 643, 747, 751, 850, 852, 875]}}, "density_of_states": {"bin_width_cm-1": 50, "percent_of_modes": [4, 11, 16, 12, 6, 11, 2, 3, 4, 7, 5, 1, 1, 2, 3, 3, 3, 5], "percent_imaginary": 1.1}, "mean_frequency_cm-1": null, "zero_point_energy_meV_per_atom": null, "vibrational_entropy_J_per_K_mol_atoms": null, "isochoric_heat_capacity_J_per_K_mol_atoms": null}, "structure": {"cell": {"a": 4.235, "b": 6.757, "c": 6.336, "beta": 95.54}, "sites": [["In", "2e", 0.0451, 0.25, 0.1266], ["Se", "2e", 0.8296, 0.25, 0.637], ["O", "2e", 0.1155, 0.25, 0.4714], ["O", "4f", 0.0421, 0.5722, 0.1787], ["F", "2e", 0.5433, 0.25, 0.1364]], "relaxed_in": "r²SCAN", "starting_structure": "a calculated one, made by putting other elements into a structure from the Materials Project or the Crystallography Open Database and relaxing it with the learned potential PET-OMat"}, "ground_state": {"method": "r²SCAN", "program": "our DFT code", "energy_above_hull_meV_per_atom": 10, "magnetic_order": "none"}, "notes_on_the_results": {"notes": ["For the interpolation, each force constant, apart from the dipoles' part, which is summed by Ewald's method, is shared among its pair's periodic images, with weights that fall as the seventh power of their distance, and the shares are then adjusted to meet Born and Huang's conditions of rotational invariance and zero stress. That leaves the modes at the superlattice's own wavevectors as they were calculated.", "There are imaginary modes at 3 of the 10 wavevectors that were calculated. The lowest calculated mode is 47i cm⁻¹ at q = (1/2, 0, 0). It has 48% of its kinetic energy on O, 32% on F and 20% on Se. F moves furthest. So the crystal would distort at 0 K, unless zero-point motion prevents it. Heat can make such a structure stable, which harmonic phonons can't show.", "The sums over the modes don't count as values, since they need every mode to be real. With every imaginary mode, which is 1.1% of all, taken as a real one of the same size, the sums over the zone give a mean frequency of 326 cm⁻¹, a zero-point energy of 60.6 meV per atom, and at 298 K an entropy of 25.3 and a heat capacity of 19.6 J/(K·mol of atoms). The lowest gap in the spectrum runs from 313 to 326 cm⁻¹.", "The dispersion's lines are in the reciprocal axes of the conventional cell, and run from Γ up to the wave that doubles the primitive cell. A point with * is interpolated, which is least sure for the lowest branches, and can make a real mode imaginary, or an imaginary one real. At ζ = 0 the longitudinal modes have their shift for that direction.", "The remaining notes are on the crystal's structure and ground state.", "The crystal lies 10 meV per atom above another structure of this formula, one from OQMD in space group P-1."]}, "run_times": {"this_property": ["Our DFT code, r²SCAN single point, 92 runs: from 13 s (12 atoms, 64 k-points) to 61 s (24 atoms, 32 k-points) on 4 vCPUs (AMD EPYC), summing to 49 min.", "Our DFT code, r²SCAN single point, 36 runs (48 atoms, 16 k-points): 17 to 25 s each on 16 vCPUs (AMD EPYC), summing to 12 min.", "Our DFT code, r²SCAN DFPT permittivity and Born charges with their ground state (12 atoms, 48 k-points, further k-points of its own for the field's response): 11 s on 16 vCPUs (AMD EPYC).", "phonopy, phonon spectrum and thermal properties from given force constants (12 atoms): 8 s on 4 vCPUs (Intel Xeon).", "phonopy, phonon spectrum and thermal properties from given force constants (12 atoms): 30 s on 1 vCPU (Intel Xeon).", "phonopy, phonon density of states from given force constants (12 atoms): 9 s on 1 vCPU (Intel Xeon).", "phonopy, phonon dispersion from given force constants (12 atoms): 1 s on 1 vCPU (Intel Xeon).", "Together these used 6.7 vCPU-hours."]}}